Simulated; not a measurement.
{"formula": "Ba(AsF6)2", "space_group": "P1", "property": "point defect", "of": {"defect": "Ba vacancy"}, "method": {"name": "r²SCAN+rVV10 supercell at one k-point, searched from several starting structures in PBEsol, corrected for its size, and set against HSE06's band edges", "program": "VASP 6.6.1, with our DFT code for the band edges and the permittivity, and pydefect 0.10.1 for the correction"}, "notes": ["Charges from +2 to −2 were calculated, in a supercell of 60 atoms whose images lie 9.8 Å apart. There, at one mean-value k-point, away from Γ, VASP relaxed 64 defect structures with PBEsol, and then, with r²SCAN+rVV10, the best at each charge that the defect held. A relaxation stops, often at its first step in the second functional, once it is predicted to gain under 4 meV more in the first or 8 meV in the second, and that gain is counted. One that runs out of steps may have up to 50 meV left. The size correction (after Kumagai and Oba) uses a static permittivity of 3.8 to 4.9 by axis.", "Only the nearest neighbours are listed, so longer bonds may be left out.", "The remaining notes are on the crystal's structure and ground state.", "The gap of a halide in r²SCAN+rVV10 is typically 25 to 35% too narrow, by our tests."], "caution": "Some of these results are doubtful; see the notes after them.", "values": {"stable_charges": null, "transition_levels": null, "formation_energy_with_fermi_level_at_valence_band_top_eV": null, "formation_energy_with_fermi_level_in_mid_gap_eV": null}, "structure": {"cell": {"a": 4.907, "b": 5.307, "c": 9.556, "alpha": 76.6, "beta": 74.54, "gamma": 62.52}, "sites": [["Ba", "1a", 0, 0, 0], ["As", "1a", 0.4859, 0.5433, 0.2646], ["As", "1a", 0.9002, 0.6747, 0.7371], ["F", "1a", 0.0508, 0.512, 0.9065], ["F", "1a", 0.1001, 0.8836, 0.7138], ["F", "1a", 0.0845, 0.7476, 0.2861], ["F", "1a", 0.2105, 0.407, 0.652], ["F", "1a", 0.4546, 0.4612, 0.0965], ["F", "1a", 0.4509, 0.2412, 0.3538], ["F", "1a", 0.5191, 0.8523, 0.1496], ["F", "1a", 0.5228, 0.6446, 0.4104], ["F", "1a", 0.5892, 0.9331, 0.8489], ["F", "1a", 0.6913, 0.4653, 0.7942], ["F", "1a", 0.7356, 0.8453, 0.5885], ["F", "1a", 0.8889, 0.3548, 0.2093]], "relaxed_in": "r²SCAN+rVV10", "starting_structure": "a guess, made by putting other elements into another crystal's structure, and relaxing or resizing it with learned potentials"}, "ground_state": {"method": "r²SCAN+rVV10", "program": "our DFT code", "energy_above_hull_meV_per_atom": 0, "magnetic_order": "none"}, "notes_on_the_results": {"notes": ["The band edges are HSE06's, by our DFT code, 8.1 eV apart. Aligned by the mean electrostatic potential, HSE06's valence-band top lies 1.18 eV below r²SCAN+rVV10's, and its conduction-band bottom 0.56 eV above r²SCAN+rVV10's, whose gap is 6.32 eV with the supercell's settings. Unless it is said below, a deep level stays put while those edges move, so its depth changes by that edge's shift.", "The defect's levels aren't settled, since at a charge of 0 a run didn't finish or didn't settle.", "The study goes on without counting those runs of the defect, so none of the numbers below is settled. The perfect crystal itself may gain by the distortion that one of the defect's states sets off. As the Fermi level rises through the gap, the defect's charge goes from 0 to −1, then −2. (0/−1) isn't settled: it comes out 0.40 eV above the valence-band top and 7.66 eV below the conduction-band bottom, but would move towards the trapped hole's level by as much as that one is too deep. The crossing (0/−2) doesn't depend on that, and lies 2.14 eV above the valence-band top. (−1/−2) lies 3.88 eV above the valence-band top and 4.17 eV below the conduction-band bottom: its hole traps itself on a pair of F that were 2.50 Å apart. That comes from the closed shell's own orbital, counted from the band edge, which avoids the self-interaction that spreads such a carrier. This level moves with that edge, so HSE06's shift is no part of its depth.", "At a charge of −2, its 12 nearest F (at first 2.76 to 2.95 Å away) move about 0.05 Å outwards. At a charge of 0, one F atom nearby moves 2.3 Å towards the site, and then has 1 F at 1.43 Å, while 2 other F atoms move 1.4 to 1.5 Å towards the site. At a charge of −1 the defect has the trapped hole. It is shared by two F, which close from 2.50 to 1.96 Å and hold 54% and 45% of its orbital.", "Formation energy, not settled: −0.38 eV with the Fermi level in mid-gap (3.39 eV at the valence-band top and −8.44 eV at the conduction-band bottom), under the conditions of growth that favour the defect most, with a chemical potential, counted from the element at 0 K, of −12.45 eV for Ba, in equilibrium with F₂ gas at 1000 K and 1 bar and solid AsF₅ from the Materials Project. Under the conditions that favour it least, it costs 3.68 eV more. Where the energy is below zero, the defect would form until it had moved the Fermi level.", "At a charge of −1 the defect can capture an electron from the conduction-band bottom, which frees 4.17 eV. Its luminescence isn't settled, since its levels aren't, so these numbers are only for information. The atoms then move, by 6.4 amu^½ Å in mass-weighted distance, and give 2.46 eV to phonons, so the emission peaks at 1.71 eV. Of that relaxation, 0.40 eV is the correction for the cell's size, mostly for the ions' polarisation beyond it. The motion and its forces are only those within the cell. By the forces that set off that motion, the phonons' mean energy is 59 meV, and so the Huang–Rhys factor is 42. That makes the band 0.90 eV wide at half its height in the cold, and 0.99 eV at 300 K. The two states' parabolas cross 0.30 eV up, which is the classical barrier to capture without light. Any error in HSE06's gap passes into these energies.", "At a charge of +2, +1 and 0 at least one starting structure didn't settle, or rearranged the whole cell, and is left out. At a charge of 0 or above, the vacancy's holes can bond the anions around it in many ways. So further starting structures brought those anions together, or moved one towards the empty site. The most promising new structures, if any, were also relaxed in r²SCAN+rVV10, and count where it finds them clearly lower. A still lower one isn't ruled out."], "on_the_method": {"known_error": "This sort of defect wasn't checked systematically, but donors' levels deeper than 0.1 eV were 0.4 eV from measured ones on average, and anion vacancies' 0.6 eV; formation energies were 0.5 eV off for Schottky and Frenkel pairs, nearly all in halides, and a like calculation of neutral oxygen vacancies was 0.8 eV off."}}, "run_times": {"this_property": ["Our DFT code, r²SCAN single point (15 atoms, 60 k-points): 22 s on 4 vCPUs (AMD EPYC).", "Our DFT code, r²SCAN single point (15 atoms, 192 k-points): 12 s on 16 vCPUs (AMD EPYC).", "Our DFT code, r²SCAN single point with band energies, 2 runs (15 atoms, 60 k-points): 9 s (bands at 52 k-points) and 17 s (bands at 176 k-points) on 16 vCPUs (AMD EPYC).", "Our DFT code, HSE06 single point with band energies (15 atoms, 24 k-points, bands at 2 k-points): 84 s on 16 vCPUs (AMD EPYC).", "Our DFT code, r²SCAN single point with band energies (15 atoms, 96 k-points, bands at 4 k-points): 11 s on 16 vCPUs (AMD EPYC).", "Our DFT code, r²SCAN DFPT Γ-point phonons, permittivity and Born charges with their ground state (15 atoms, 60 k-points, further k-points of its own for the field's response): 45 s on 16 vCPUs (AMD EPYC).", "pydefect, finite-size charge corrections, 34 runs: 2 to 3 s each on 4 vCPUs, summing to 85 s.", "Its runs, timed or not, include those on the perfect crystal, and any on an element, but not those behind its hull of competing phases."]}}